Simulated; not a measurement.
{"formula": "Hf2ZrAg", "space_group": "P4/mmm", "property": "relaxed structure and formation energy", "method": {"name": "r²SCAN", "program": "dft", "known_error": "On alloys and other crystals with few anions or none in our tests, it missed measured formation enthalpies by 0.05 eV per atom and volumes by 1.5% on average. Its competing phases and elements may have used any of our builds. Put on one zero, their energies agreed within 0.13 meV per atom in nine of ten, but about one magnetic run in fifty ended in another state."}, "notes": ["A learned potential took the relaxation's first steps, and DFT finished it. No distortion of lower symmetry was looked for, except any that an order of spins or orbitals brings, so the crystal may be unstable against one.", "The values with spin–orbit coupling rest on a further run, with no atom moved. All the others leave it out.", "The hull is built from a list of measured and predicted phases of these elements, in the same method. Most of those were relaxed by a learned potential and then loosely by DFT, which in a few left the potential's cell as it was.", "In our tests the cohesive energies of 22 transition metals missed by 0.4 eV per atom on average, and a compound carries its elements' errors in proportion.", "The states at the Fermi level are averaged over about 0.1 eV.", "The formation energy is relative to hcp Hf, ω-Zr (lower in r²SCAN than its usual form) and fcc Ag.", "Our list of phases has no other structure of this formula, so none was compared."], "structure": {"cell": {"a": 3.189, "c": 8.292}, "sites": [["Hf", "2g", 0, 0, 0.2623], ["Zr", "1c", 0.5, 0.5, 0], ["Ag", "1d", 0.5, 0.5, 0.5]], "relaxed_in": "r²SCAN", "before_relaxation": {"source": "a calculated one from the Alexandria database", "space_group": "P4/mmm", "cell": {"a": 3.196, "c": 8.326}, "sites": [["Hf", "2g", 0, 0, 0.2592], ["Zr", "1c", 0.5, 0.5, 0], ["Ag", "1d", 0.5, 0.5, 0.5]]}}, "values": {"formation_energy_eV_per_atom": -0.016, "energy_above_hull_meV_per_atom": 70, "cohesive_energy_eV_per_atom": 5.34, "band_gap_eV": 0.0, "states_at_fermi_level_per_eV_per_atom": 0.72, "unenhanced_sommerfeld_coefficient_mJ_per_K2_per_mol_of_atoms": 1.7, "density_g_per_cm3": 10.95, "volume_Å3_per_atom": 21.08, "magnetic_order": "none", "formation_energy_with_spin_orbit_eV_per_atom": -0.017, "band_gap_with_spin_orbit_eV": 0.0, "states_at_fermi_level_with_spin_orbit_per_eV_per_atom": 0.72, "dimensions_of_bonding": 3, "is_polar": false, "nearest_neighbours_Å": {"Hf–Ag": 2.99, "Hf–Zr": 3.13}, "neighbours": {"Hf": "4 Ag at 2.99 Å, 4 Zr at 3.13 Å and 4 Hf at 3.19 Å [cuboctahedron]", "Zr": "8 Hf at 3.13 Å and 4 Zr at 3.19 Å [cuboctahedron]", "Ag": "8 Hf at 2.99 Å and 4 Ag at 3.19 Å [cuboctahedron]"}, "lowest_mixture_of_other_formulas": [{"formula": "Hf2Ag", "space_group": "I4/mmm", "share_of_atoms": 0.583, "formation_energy_eV_per_atom": -0.105, "structure_is_from": "the Materials Project"}, {"formula": "HfZr2", "space_group": "P6/mmm", "share_of_atoms": 0.25, "formation_energy_eV_per_atom": -0.03, "structure_is_from": "OQMD"}, {"formula": "HfZr3Ag2", "space_group": "P4mm", "share_of_atoms": 0.167, "formation_energy_eV_per_atom": -0.1, "structure_is_by_analogy": true}], "energy_above_that_mixture_meV_per_atom": 70}, "notes_on_the_results": {"notes": ["No lower state came from starting with parallel or opposed spins."]}, "run_times": {"relaxation_and_ground_state": ["The learned potential PET-MAD, first guess at the structure, which DFT may not use (4 atoms): 14 s on 4 vCPUs (AMD EPYC).", "r²SCAN single point, 11 runs: from 7 s (4 atoms, 384 k-points, light settings) to 23 s (8 atoms, 256 k-points, spin-polarised, light settings) on 4 vCPUs (AMD EPYC), summing to 2.5 min.", "r²SCAN relaxation (4 atoms, 432 k-points, 5 steps): 15 s on 4 vCPUs (AMD EPYC).", "r²SCAN relaxation (4 atoms, 2,560 k-points, 5 steps): 17 s on 16 vCPUs (AMD EPYC).", "r²SCAN single point with band energies (4 atoms, 576 k-points, bands at 247 k-points): 18 s on 4 vCPUs (AMD EPYC).", "r²SCAN single point with density of states (4 atoms, 2,000 k-points): 22 s on 4 vCPUs (AMD EPYC).", "r²SCAN+SOC single point with density of states (4 atoms, 2,000 k-points): 21 s on 16 vCPUs (AMD EPYC).", "Together these used 25 vCPU-minutes."]}}